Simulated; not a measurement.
{"formula": "(H3O)(HF)F", "space_group": "P2_1/c", "property": "band gap", "method": {"name": "HSE06, without phonons or spin–orbit coupling, but for the values that name the coupling", "program": "dft", "known_error": "In our tests on crystals of molecules or rare-gas atoms, HSE06's gap was 2 to 4.6 eV narrower than our G₀W₀'s and 3.8 narrower than one measured band gap, though 0.3 above one edge of absorption."}, "notes": ["Coordinates of k are in the reciprocal axes of the conventional cell."], "values": {"band_gap_eV": 9.5, "gap_type": "indirect", "valence_top_at": "zone-boundary point k = (0.5, 0, 0)", "conduction_bottom_at": "Γ", "least_direct_gap_eV": 9.76, "least_direct_gap_at": "Γ", "band_gap_with_spin_orbit_eV": 9.5}, "structure": {"cell": {"a": 3.266, "b": 5.936, "c": 11.031, "beta": 97.35}, "sites": [["O", "4e", 0.0365, 0.1497, 0.3773], ["H", "4e", 0.111, 0.7054, 0.6544], ["H", "4e", 0.1769, 0.0793, 0.3092], ["H", "4e", 0.2403, 0.1864, 0.45], ["H", "4e", 0.4567, 0.1297, 0.1192], ["F", "4e", 0.3377, -0.0119, 0.2015], ["F", "4e", 0.4371, 0.7329, 0.4425]], "relaxed_in": "r²SCAN+rVV10", "starting_structure": "a measured one, of the deuterated compound, from the Crystallography Open Database"}, "ground_state": {"method": "r²SCAN+rVV10", "program": "dft", "energy_above_hull_meV_per_atom": 0, "band_gap_eV": 7.94, "magnetic_order": "none"}, "notes_on_the_results": {"notes": ["Spin–orbit coupling doesn't change the gap in r²SCAN on this structure, and so is taken not to change HSE06's.", "The remaining notes are on the crystal's structure and ground state.", "Its volume ends 10% smaller than in the measured structure from which it began. The calculation leaves out thermal and zero-point expansion."]}, "run_times": {"this_property": ["HSE06 single point with band energies (28 atoms, 30 k-points, bands at 6 k-points): 15 s on 16 vCPUs (AMD EPYC).", "r²SCAN single point (28 atoms, 48 k-points): 8 s on 4 vCPUs (AMD EPYC).", "r²SCAN single point (28 atoms, 192 k-points): 8 s on 16 vCPUs (AMD EPYC).", "r²SCAN single point with band energies (28 atoms, 48 k-points, bands at 102 k-points): 7 s on 16 vCPUs (AMD EPYC).", "r²SCAN single point with band energies (28 atoms, 48 k-points, bands at 10 k-points): 9 s on 4 vCPUs (AMD EPYC).", "r²SCAN+SOC single point with band energies (28 atoms, 48 k-points, with a search for the band edges over many further k-points): 11 s on 16 vCPUs (AMD EPYC).", "Together these used 12 vCPU-minutes.", "Of these, the runs added for a study of the band edges with spin–orbit coupling (methods run: r²SCAN, r²SCAN+SOC) used 8.1 vCPU-minutes.", "A calculation may also rest on runs that weren't added for it."]}}